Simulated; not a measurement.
{"formula": "TiTa3V8", "space_group": "P3m1", "property": "relaxed structure and formation energy", "method": {"name": "r²SCAN", "program": "dft", "known_error": "On alloys and other crystals with few anions or none in our tests, it missed measured formation enthalpies by 0.05 eV per atom and volumes by 1.5% on average. Its competing phases and elements may have used any of our builds. Put on one zero, their energies agreed within 0.13 meV per atom in nine of ten, but about one magnetic run in fifty ended in another state."}, "notes": ["A learned potential took the relaxation's first steps, and DFT finished it. No distortion of lower symmetry was looked for, except any that an order of spins or orbitals brings, so the crystal may be unstable against one.", "The values with spin–orbit coupling rest on a further run, with no atom moved. All the others leave it out.", "The hull is built from a list of measured and predicted phases of these elements, in the same method. Most of those were relaxed by a learned potential and then loosely by DFT, which in a few left the potential's cell as it was.", "In our tests the cohesive energies of 22 transition metals missed by 0.4 eV per atom on average, and a compound carries its elements' errors in proportion.", "The states at the Fermi level are averaged over about 0.1 eV.", "A label such as Ta1 counts that element's sites, in the structure's order.", "The formation energy is relative to ω-Ti (lower in r²SCAN than its usual form), bcc Ta and bcc V.", "Our list of phases has no other structure of this formula, so none was compared."], "structure": {"cell": {"a": 5.053, "c": 8.052}, "sites": [["Ti", "1a", 0, 0, 0], ["Ta", "1a", 0, 0, 0.3751], ["Ta", "1b", "1/3", "2/3", 0.4999], ["Ta", "1b", "1/3", "2/3", 0.8751], ["V", "1c", "2/3", "1/3", 0.4372], ["V", "1c", "2/3", "1/3", 0.938], ["V", "3d", 0.4962, 0.5038, 0.187], ["V", "3d", 0.837, 0.163, 0.6878]], "relaxed_in": "r²SCAN", "before_relaxation": {"source": "a calculated one from the Alexandria database", "space_group": "P3m1", "cell": {"a": 5.068, "c": 8.12}, "sites": [["Ti", "1a", 0, 0, 0], ["Ta", "1a", 0, 0, 0.3745], ["Ta", "1b", "1/3", "2/3", 0.5002], ["Ta", "1b", "1/3", "2/3", 0.8748], ["V", "1c", "2/3", "1/3", 0.4373], ["V", "1c", "2/3", "1/3", 0.9379], ["V", "3d", 0.4962, 0.5038, 0.187], ["V", "3d", 0.837, 0.163, 0.688]]}}, "values": {"formation_energy_eV_per_atom": -0.078, "energy_above_hull_meV_per_atom": 29, "cohesive_energy_eV_per_atom": 5.57, "band_gap_eV": 0.0, "states_at_fermi_level_per_eV_per_atom": 1.21, "unenhanced_sommerfeld_coefficient_mJ_per_K2_per_mol_of_atoms": 2.84, "density_g_per_cm3": 9.31, "volume_Å3_per_atom": 14.84, "magnetic_order": "none", "formation_energy_with_spin_orbit_eV_per_atom": -0.081, "band_gap_with_spin_orbit_eV": 0.0, "states_at_fermi_level_with_spin_orbit_per_eV_per_atom": 1.18, "dimensions_of_bonding": 3, "is_polar": true, "nearest_neighbours_Å": {"V–V": 2.47, "Ta–V": 2.89, "Ti–V": 2.89}, "neighbours": {"Ti": "12 V (3 at 2.89, 6 at 2.94 and 3 at 2.96 Å) and 4 Ta (1 at 3.02 and 3 at 3.09 Å)", "Ta1": "12 V (3 at 2.89, 6 at 2.95 and 3 at 2.96 Å), 1 Ti at 3.02 Å and 3 Ta at 3.09 Å", "Ta2": "12 V (3 at 2.89, 6 at 2.94 and 3 at 2.96 Å) and 4 Ta (1 at 3.02 and 3 at 3.09 Å)", "Ta3": "12 V (3 at 2.89, 6 at 2.94 and 3 at 2.96 Å), 1 Ta at 3.02 Å and 3 Ti at 3.09 Å", "V1": "6 V at 2.51 Å and 6 Ta at 2.96 Å [icosahedron]", "V2": "6 V (3 at 2.50 and 3 at 2.51 Å), 3 Ti at 2.96 Å and 3 Ta at 2.96 Å [icosahedron]", "V3": "6 V at 2.47 to 2.58 Å, 4 Ta (2 at 2.89 and 2 at 2.95 Å) and 2 Ti at 2.94 Å [icosahedron]", "V4": "6 V (2 at 2.47, 2 at 2.51 and 2 at 2.58 Å), 1 Ti at 2.89 Å and 5 Ta (1 at 2.89 and 4 at 2.94 Å) [icosahedron]"}, "lowest_mixture_of_other_formulas": [{"formula": "TaV2", "space_group": "P6_3/mmc", "share_of_atoms": 0.75, "formation_energy_eV_per_atom": -0.136, "structure_is_by_analogy": true}, {"formula": "TiV2", "space_group": "I4/mmm", "share_of_atoms": 0.25, "formation_energy_eV_per_atom": -0.016, "structure_is_from": "Alexandria"}], "energy_above_that_mixture_meV_per_atom": 29}, "notes_on_the_results": {"notes": ["The TaV₂ in the mixture lies 15 meV per atom below a measured form, which is in space group Fd-3m (COD 1527465).", "The relaxed crystal is itself among the listed phases, one from Alexandria.", "No lower state came from starting with parallel or opposed spins."]}, "run_times": {"relaxation_and_ground_state": ["The learned potential PET-OMat, first guess at the structure, which DFT may not use (12 atoms): 10 s on 4 vCPUs (Intel Xeon).", "r²SCAN single point, 10 runs (12 atoms): from 15 s (240 k-points, light settings) to 40 s (600 k-points) on 4 vCPUs (AMD EPYC), summing to 5.3 min.", "r²SCAN single point (12 atoms, 240 k-points, spin-polarised, light settings): 39 s on 16 vCPUs (AMD EPYC).", "r²SCAN relaxation (12 atoms, 288 k-points, 5 steps): 9 s on 16 vCPUs (AMD EPYC).", "r²SCAN single point with band energies (12 atoms, 288 k-points, bands at 173 k-points): 37 s on 16 vCPUs (Intel Xeon).", "r²SCAN single point with density of states (12 atoms, 144 k-points, 1,152-point k-mesh for the density of states): 13 s on 16 vCPUs (AMD EPYC).", "r²SCAN+SOC single point with density of states (12 atoms, 144 k-points, 1,152-point k-mesh for the density of states): 44 s on 16 vCPUs (AMD EPYC).", "Together these used 60 vCPU-minutes."]}}